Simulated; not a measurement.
{"formula": "Cs2SrHgCl6", "space_group": "Fm-3m", "property": "Bader charges", "method": {"name": "r²SCAN+rVV10, with Bader's analysis of the density", "program": "our DFT code", "known_error": "In our tests on over 100 crystals, our DFT code's and VASP's mean charges of an element differed by 0.01 e in the median, and by about 0.3 e at most, in perchlorates, where our DFT code's match a calculation with all the electrons."}, "notes": ["A Bader charge is not an oxidation state: in a salt it's usually smaller, and in an alloy it also counts how the atoms share the space.", "Our own script averages the atoms' charges, and gives any maximum of the density on a bond between two like atoms of a non-metal or metalloid to those atoms.", "The values leave out spin–orbit coupling.", "The remaining notes are on the crystal's structure and ground state.", "The gap of a halide in r²SCAN+rVV10 is typically 25 to 35% too narrow, by our tests."], "structure": {"cell": {"a": 10.898}, "sites": [["Cs", "8c", 0.25, 0.25, 0.25], ["Sr", "4a", 0, 0, 0], ["Hg", "4b", 0.5, 0.5, 0.5], ["Cl", "24e", 0.2576, 0, 0]], "relaxed_in": "r²SCAN+rVV10", "starting_structure": "a calculated one from the Alexandria database"}, "values": {"mean_charges_e": {"Cs": 0.89, "Sr": 1.6, "Hg": 1.0, "Cl": -0.73}, "mean_basin_volumes_Å3": {"Cs": 40.8, "Sr": 17.7, "Hg": 18.8, "Cl": 34.1}}, "ground_state": {"method": "r²SCAN+rVV10", "program": "our DFT code", "energy_above_hull_meV_per_atom": 31, "magnetic_order": "none"}, "run_times": {"this_property": ["Our DFT code, r²SCAN+rVV10 single point with Bader charges (10 atoms, 5×5×5 k-mesh): 17 s on 4 vCPUs (Intel Xeon)."]}}